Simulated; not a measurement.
{"formula": "Cs2BaCdCl6", "space_group": "Fm-3m", "property": "relaxed structure and formation energy", "method": {"name": "r²SCAN+rVV10", "program": "dft"}, "notes": ["A learned potential took the relaxation's first steps, and DFT finished it. No distortion of lower symmetry was looked for, except any that an order of spins or orbitals brings, so the crystal may be unstable against one.", "The hull is built from a list of measured and predicted phases of these elements, in the same method. Most of those were relaxed by a learned potential and then loosely by DFT, which in a few left the potential's cell as it was.", "The formation energy is relative to bcc Cs, bcc Ba, hcp Cd and Cl₂ molecules.", "Our list of phases has no other structure of this formula, so none was compared.", "The gap of a halide in r²SCAN+rVV10 is typically 25 to 35% too narrow, by our tests."], "structure": {"cell": {"a": 11.104}, "sites": [["Cs", "8c", 0.25, 0.25, 0.25], ["Ba", "4a", 0, 0, 0], ["Cd", "4b", 0.5, 0.5, 0.5], ["Cl", "24e", 0.2659, 0, 0]], "relaxed_in": "r²SCAN+rVV10", "before_relaxation": {"source": "a calculated one from the Alexandria database", "space_group": "Fm-3m", "cell": {"a": 11.325}, "sites": [["Cs", "8c", 0.25, 0.25, 0.25], ["Ba", "4a", 0, 0, 0], ["Cd", "4b", 0.5, 0.5, 0.5], ["Cl", "24e", 0.2657, 0, 0]]}}, "values": {"formation_energy_eV_per_atom": -2.252, "energy_above_hull_meV_per_atom": 62, "cohesive_energy_eV_per_atom": 3.55, "band_gap_eV": 5.06, "gap_is_direct": false, "least_direct_gap_eV": 5.2, "density_g_per_cm3": 3.53, "volume_Å3_per_atom": 34.23, "magnetic_order": "none", "dimensions_of_bonding": 3, "is_polar": false, "nearest_neighbours_Å": {"Cd–Cl": 2.6, "Ba–Cl": 2.95, "Cs–Cl": 3.93}, "neighbours": {"Cs": "12 Cl at 3.93 Å [CsCl₁₂ cuboctahedron]", "Ba": "6 Cl at 2.95 Å [BaCl₆ octahedron]", "Cd": "6 Cl at 2.60 Å [CdCl₆ octahedron]", "Cl": "1 Cd at 2.60 Å, 1 Ba at 2.95 Å and 4 Cs at 3.93 Å"}, "lowest_mixture_of_other_formulas": [{"formula": "Cs2CdCl4", "space_group": "I4/mmm", "share_of_atoms": 0.7, "formation_energy_eV_per_atom": -2.007}, {"formula": "BaCl2", "space_group": "Pnma", "share_of_atoms": 0.3, "formation_energy_eV_per_atom": -3.03, "structure_is_from": "the Materials Project"}], "energy_above_that_mixture_meV_per_atom": 62}, "notes_on_the_results": {"notes": ["Through its 6 Cl, Ba shares corners with 6 Cd. Through its 6 Cl, Cd shares corners with 6 Ba. That count leaves out Cs.", "No moments survive from a start with parallel spins.", "The band gap is indirect, from L to Γ. The least direct gap lies at Γ."], "on_the_method": {"known_error": "On compounds with a large volume per atom in our tests, it missed measured formation enthalpies by 0.06 eV per atom and volumes by 1.7% on average. Its competing phases and elements may have used any of our builds. Put on one zero, their energies agreed within 0.13 meV per atom in nine of ten, but about one magnetic run in fifty ended in another state."}}, "run_times": {"relaxation_and_ground_state": ["The learned potential PET-MAD, first guess at the structure, which DFT may not use (10 atoms): 12 s on 4 vCPUs (Intel Xeon).", "r²SCAN+rVV10 single point, 2 runs (10 atoms): 8 s (5×5×5 k-mesh) and 11 s (3×3×3 k-mesh, spin-polarised) on 4 vCPUs (Intel Xeon).", "r²SCAN+rVV10 relaxation (10 atoms, 3×3×3 k-mesh, 5 steps): 12 s on 4 vCPUs (Intel Xeon).", "r²SCAN+rVV10 single point with band energies, 2 runs (10 atoms, 3×3×3 k-mesh): 8 s (bands at 5 k-points) and 13 s (bands at 21 k-points) on 4 vCPUs (Intel Xeon).", "Together these used 4.3 vCPU-minutes."]}}